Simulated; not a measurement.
{"formula": "C6H24Ba2N2NiO24", "space_group": "P-1", "property": "Bader charges", "method": {"name": "r²SCAN+U+rVV10 (U = 2.4 eV on Ni), with Bader's analysis of the density", "program": "our DFT code", "known_error": "In our tests on over 100 crystals, our DFT code's and VASP's mean charges of an element differed by 0.01 e in the median, and by about 0.3 e at most, in perchlorates, where our DFT code's match a calculation with all the electrons."}, "notes": ["Sites are numbered by element in the order of the structure's list, and are given only where an element's atoms differ by 0.05 e or more.", "A Bader charge is not an oxidation state: in a salt it's usually smaller, and in an alloy it also counts how the atoms share the space.", "Our own script averages the atoms' charges, and gives any maximum of the density on a bond between two like atoms of a non-metal or metalloid to those atoms.", "The remaining notes are on the crystal's structure and ground state.", "In our tests on oxides of divalent Mn or Ni, the gap in r²SCAN with a U was mostly too narrow, by up to 1.8 eV.", "r²SCAN+U+rVV10 can choose the wrong magnetic order, or give one to a crystal that really has none."], "caution": "The crystal's structure or ground state is in some doubt; see the notes after the results.", "structure": {"cell": {"a": 7.049, "b": 9.104, "c": 9.738, "alpha": 111.32, "beta": 103.71, "gamma": 96.35}, "sites": [["Ba", "2i", 0.2818, 0.1768, 0.525], ["Ni", "1a", 0, 0, 0], ["C", "2i", 0.299, 0.9072, 0.2013], ["C", "2i", 0.3153, 0.8242, 0.9201], ["C", "2i", 0.3151, 0.7792, 0.0547], ["O", "2i", 0.0643, 0.5537, 0.1637], ["O", "2i", 0.0909, 0.4321, 0.6653], ["O", "2i", 0.1111, 0.2642, 0.7762], ["O", "2i", 0.1424, 0.9138, 0.5934], ["O", "2i", 0.1734, 0.2229, 0.0475], ["O", "2i", 0.1784, 0.376, 0.3671], ["O", "2i", 0.1854, 0.0052, 0.1943], ["O", "2i", 0.1897, 0.9006, 0.8797], ["O", "2i", 0.3882, 0.6984, 0.5439], ["O", "2i", 0.3957, 0.9089, 0.3276], ["O", "2i", 0.44, 0.7769, 0.8484], ["O", "2i", 0.484, 0.5465, 0.2291], ["N", "2i", 0.0439, 0.382, 0.7602], ["H", "2i", 0.0632, 0.4267, 0.3599], ["H", "2i", 0.1419, 0.2485, 0.956], ["H", "2i", 0.1628, 0.923, 0.6998], ["H", "2i", 0.1787, 0.3279, 0.26], ["H", "2i", 0.2166, 0.831, 0.553], ["H", "2i", 0.1819, 0.6821, 0.0148], ["H", "2i", 0.3139, 0.2113, 0.0671], ["H", "2i", 0.3396, 0.5271, 0.2038], ["H", "2i", 0.3337, 0.5823, 0.4852], ["H", "2i", 0.4059, 0.721, 0.6534], ["H", "2i", 0.4438, 0.7282, 0.0834], ["H", "2i", 0.4818, 0.5587, 0.8001]], "relaxed_in": "r²SCAN+U+rVV10 (U = 2.4 eV on Ni)", "starting_structure": "a measured one from the Crystallography Open Database"}, "values": {"mean_charges_e": {"Ba": 1.71, "Ni": 1.4, "C": 1.13, "O": -1.1, "N": 0.89, "H": 0.54}, "charges_of_unlike_sites_e": {"C1": 1.73, "C2": 1.71, "C3": -0.06, "O1": -0.55, "O2": -0.59, "O3": -0.6, "O4": -1.28, "O5": -1.25, "O6": -1.24, "O7": -1.28, "O8": -1.27, "O9": -1.27, "O10": -1.3, "O11": -1.29, "O12": -1.23, "H1": 0.62, "H2": 0.64, "H3": 0.63, "H4": 0.62, "H5": 0.63, "H6": 0.12, "H7": 0.64, "H8": 0.62, "H9": 0.63, "H10": 0.63, "H11": 0.07, "H12": 0.61}, "mean_basin_volumes_Å3": {"Ba": 23.3, "Ni": 8.7, "C": 6.3, "O": 16.0, "N": 6.0, "H": 2.5}}, "ground_state": {"method": "r²SCAN+U+rVV10", "program": "our DFT code", "energy_above_hull_meV_per_atom": 180, "magnetic_order": "ferromagnetic", "kind_of_order_is_decided_in_this_method": false}, "notes_on_the_results": {"notes": ["The remaining notes are on the crystal's structure and ground state.", "Its volume ends 6% smaller than in the measured structure from which it began. The calculation leaves out thermal and zero-point expansion.", "The magnetic order is undecided, since the lowest states are too close to rank with confidence. The spins lie 7.0 Å or more apart and hardly couple, so they would be paramagnetic at all but the lowest temperatures."]}, "run_times": {"this_property": ["Our DFT code, r²SCAN+U+rVV10 single point with Bader charges (59 atoms, 96 k-points, spin-polarised): 5.9 min on 16 vCPUs (Intel Xeon)."]}}